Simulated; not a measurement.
{"formula": "CdTl2GePo4", "space_group": "I-42m", "property": "relaxed structure and formation energy", "method": {"name": "r²SCAN+rVV10", "program": "our DFT code", "known_error": "On compounds with a large volume per atom in our tests, it missed measured formation enthalpies by 0.06 eV per atom and volumes by 1.7% on average."}, "notes": ["A learned potential took the relaxation's first steps, and DFT finished it. No distortion of lower symmetry was looked for, except any that an order of spins or orbitals brings, so the crystal may be unstable against one.", "The values with spin–orbit coupling rest on a further run, with no atom moved. All the others leave it out. In our tests on six compounds, our DFT code and VASP differed by 0.01 eV per atom on average in the coupling's effect on the formation energy.", "The hull is built from a list of measured and predicted phases of these elements, in the same method. Most of those were relaxed by a learned potential and then loosely by DFT, which in a few left the potential's cell as it was.", "Without spin–orbit coupling, which lowers free atoms of Tl, Pb, Bi and Po, the cohesive energy is too high.", "The density takes Po's mass number as 209.", "Our list of phases has no other structure of this formula, so none was compared.", "Nearly all the compounds of Po from which the hull is built are copies of like elements' compounds, so a missing competing phase is likelier than usual.", "Polonium has no stable isotope, so this crystal is radioactive."], "caution": "Some of these results are doubtful; see the notes after them.", "structure": {"cell": {"a": 8.593, "c": 7.209}, "sites": [["Cd", "2a", 0, 0, 0], ["Tl", "4c", 0, 0.5, 0], ["Ge", "2b", 0, 0, 0.5], ["Po", "8i", 0.1797, 0.1797, 0.2724]], "relaxed_in": "r²SCAN+rVV10", "before_relaxation": {"source": "a calculated one, made by putting other elements into a structure from the Materials Project or the Crystallography Open Database, with its cell estimated from like compounds, by learned potentials and a fit to DFT's volumes", "space_group": "I-42m", "cell": {"a": 8.695, "c": 7.315}, "sites": [["Cd", "2a", 0, 0, 0], ["Tl", "4c", 0, 0.5, 0], ["Ge", "2b", 0, 0, 0.5], ["Po", "8i", 0.1752, 0.1752, 0.2739]]}}, "values": {"formation_energy_eV_per_atom": -0.191, "energy_above_hull_meV_per_atom": 0, "cohesive_energy_eV_per_atom": 2.68, "band_gap_eV": 0.0, "states_at_fermi_level_per_eV_per_atom": 0.011, "unenhanced_sommerfeld_coefficient_mJ_per_K2_per_mol_of_atoms": 0.03, "density_g_per_cm3": 8.92, "volume_Å3_per_atom": 33.27, "magnetic_order": "none", "formation_energy_with_spin_orbit_eV_per_atom": -0.117, "band_gap_with_spin_orbit_eV": 0.0, "states_at_fermi_level_with_spin_orbit_per_eV_per_atom": 0.03, "dimensions_of_bonding": 3, "is_polar": false, "nearest_neighbours_Å": {"Ge–Po": 2.73, "Cd–Po": 2.94, "Tl–Po": 3.56}, "neighbours": {"Cd": "4 Po at 2.94 Å [tetrahedron, angles 96 to 117°]", "Tl": "8 Po (4 at 3.56 and 4 at 3.72 Å) and 2 Tl at 3.60 Å", "Ge": "4 Po at 2.73 Å [tetrahedron]", "Po": "1 Ge at 2.73 Å, 1 Cd at 2.94 Å (Ge–Po–Cd 79°) and 4 Tl (2 at 3.56 and 2 at 3.72 Å)"}, "shortest_distances_of_other_pairs_Å": {"Cd–Ge": 3.6, "Po–Po": 3.99}, "lowest_mixture_of_other_formulas": [{"formula": "TlPo", "space_group": "I4/mcm", "share_of_atoms": 0.5, "formation_energy_eV_per_atom": -0.211, "structure_is_by_analogy": true}, {"formula": "CdPo", "space_group": "F-43m", "share_of_atoms": 0.25, "formation_energy_eV_per_atom": -0.304}, {"formula": "Po", "space_group": "P3_221", "share_of_atoms": 0.125, "formation_energy_eV_per_atom": -0.024, "lies_below_the_elements_reference": true, "structure_is_by_analogy": true}, {"formula": "Ge", "share_of_atoms": 0.125}], "energy_above_that_mixture_meV_per_atom": -6}, "notes_on_the_results": {"notes": ["The states at the Fermi level are averaged over about 0.1 eV. The mesh of k-points doesn't resolve so few, so they and the Sommerfeld coefficient are only rough.", "The formation energy is relative to hcp Cd, hcp Tl, diamond Ge and simple cubic Po.", "The relaxed crystal is itself among the listed phases, one built by analogy with a form of Tl₂CdGeTe₄.", "No moments survive from a start with parallel spins.", "Any gap is under 0.05 eV, as the valence and conduction bands touch or nearly do. They are at most 0.03 eV apart.", "With spin–orbit coupling it has no gap, as the valence and conduction bands overlap by at least 0.11 eV.", "Its bands, in r²SCAN+rVV10, touch or overlap only slightly, and that functional can close a real gap."]}, "run_times": {"relaxation_and_ground_state": ["The learned potential PET-MAD, first guess at the structure, which DFT may not use (8 atoms): 11 s on 4 vCPUs (Intel Xeon).", "Our DFT code, r²SCAN+rVV10 single point, 2 runs (8 atoms): 37 s (6×6×6 k-mesh) and 59 s (32 k-points, spin-polarised) on 4 vCPUs (Intel Xeon).", "Our DFT code, r²SCAN+rVV10 relaxation (8 atoms, 4×4×4 k-mesh, 14 steps): 4.9 min on 4 vCPUs (Intel Xeon).", "Our DFT code, r²SCAN+rVV10 relaxation (8 atoms, 144 k-points, 6 steps): 31 s on 16 vCPUs (AMD EPYC).", "Our DFT code, r²SCAN+rVV10 single point with band energies, 2 runs (8 atoms, 5×5×5 k-mesh): 11 s (bands at 59 k-points) and 55 s (bands at 278 k-points) on 16 vCPUs.", "Our DFT code, r²SCAN+rVV10 single point with band energies (8 atoms, 5×5×5 k-mesh, bands at 11 k-points): 39 s on 4 vCPUs (Intel Xeon).", "Our DFT code, r²SCAN+rVV10 single point with density of states (8 atoms, 4×4×4 k-mesh, 8×8×8 k-mesh for the density of states): 51 s on 4 vCPUs (Intel Xeon).", "Our DFT code, r²SCAN+rVV10+SOC single point with density of states (8 atoms, 4×4×4 k-mesh, 8×8×8 k-mesh for the density of states): 73 s on 16 vCPUs (AMD EPYC).", "Our DFT code, r²SCAN+rVV10+SOC single point with band energies (8 atoms, 4×4×4 k-mesh, bands at 11 k-points): 59 s on 16 vCPUs (Intel Xeon).", "Together these used 94 vCPU-minutes."]}}